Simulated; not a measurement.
{"material": "amorphous HfTiO₄ on Si", "family": "amorphous insulators on silicon, germanium and other cubic channels", "design": {"channel": "Si", "host": "Ti", "guest": "Hf", "share": 0.5, "nitrogen": 0}, "what": "one cell of amorphous HfTiO₄", "formula": "Hf17Ti17O68", "method": "Quenched from the melt with the learned potential PET-MAD, which also gave the vibrations, and relaxed with its cell in r²SCAN (our DFT code). The gap with vibrations is from one snapshot, so its difference from the gap at rest is noisy. A gap is at Γ. It passes over one filled level for every 20 anions, and up to as many empty ones that are spread over fewer than ten atoms. The optical permittivity is from r²SCAN in VASP.", "check_against_measurements": {"summary": "This method failed its check, against internal photoemission from one group on 12 channels and photoemission from seven groups on silicon. Between channels, a change in the insulator's conduction edge over the channel's valence edge was 0.68 eV off (root mean square), where 0.5 was allowed and predicting no change gives 0.70. A change of insulator was 0.69 eV off for electrons, against 0.64, and 0.87 for holes, against 0.92. Without silica, both were about twice as far off as predicting no change. Against internal photoemission, the conduction edges of insulators other than silica lay 0.5 eV too low on silicon, on average, and 0.5 eV too high on germanium. Barriers for holes were 0.7 eV too high on average, and Al₂O₃'s and HfO₂'s on silicon 0.9 to 2.3 eV too high. Nine of the alloy channels weren't compared, SiGe among them. The channel's gap, which the barrier for electrons subtracts, is unchecked, as are the density, the permittivity and the bonds.", "properties": {}}, "caveats": ["By our own rule, a cell is partly crystallised if its cations' strongest Bragg peak is over half a perfect crystal's. Glassy ones have 0.15 to 0.4 of it, and some lie between.", "The hybrid's gaps of these glasses can miss those of real films by about 2 eV either way. Silica's is 9.9 eV against a measured 8.9 (Afanas'ev and Stesmans, 2000)."], "quench_ps": 14.1, "partly_crystallised": false, "density_g_cm3": 6.199, "optical_permittivity_zz": 4.474, "gap_ev": {"r2scan": 3.304, "hse06": 4.496, "dielectric_dependent_pbe0": 5.011, "dielectric_dependent_pbe0_with_vibrations": 5.129}, "cations": {"Hf": {"anions_around": 6.294, "median_bond_angstrom": 2.103}, "Ti": {"anions_around": 5.353, "median_bond_angstrom": 1.939}}, "largest_force_left_ev_angstrom": 0.051, "structure_from_learned_potential": {"lattice_angstrom": [[10.954, 0.0, 0.0], [0.0, 10.954, 0.0], [0.0, 0.0, 10.954]], "sites_fractional": [["O", 0.5485, 0.8436, 0.7533], ["Hf", 0.7645, 0.0182, 0.0408], ["Hf", 0.1164, 0.2697, 0.9278], ["Hf", 0.7436, 0.5791, 0.0301], ["O", 0.5417, 0.3095, 0.8041], ["O", 0.8943, 0.2298, 0.6568], ["O", 0.1498, 0.9281, 0.0573], ["Hf", 0.2403, 0.7898, 0.987], ["Hf", 0.5956, 0.0492, 0.5826], ["Ti", 0.4628, 0.7738, 0.6227], ["O", 0.9245, 0.6191, 0.4935], ["O", 0.2628, 0.3041, 0.8097], ["Hf", 0.868, 0.0803, 0.7548], ["Ti", 0.1583, 0.584, 0.1693], ["O", 0.6871, 0.4284, 0.9288], ["O", 0.6379, 0.6494, 0.882], ["O", 0.3268, 0.2887, 0.5281], ["O", 0.8575, 0.6888, 0.9196], ["Ti", 0.4782, 0.2689, 0.4183], ["O", 0.9422, 0.0308, 0.0875], ["Ti", 0.3786, 0.1764, 0.1081], ["Hf", 0.7298, 0.8013, 0.8226], ["O", 0.1182, 0.8545, 0.8404], ["O", 0.7564, 0.1496, 0.9029], ["O", 0.42, 0.5321, 0.2618], ["O", 0.933, 0.9632, 0.6366], ["O", 0.4694, 0.331, 0.0788], ["O", 0.5462, 0.2269, 0.573], ["O", 0.1399, 0.0767, 0.2735], ["Hf", 0.9152, 0.8195, 0.5287], ["O", 0.7194, 0.4722, 0.6639], ["O", 0.2007, 0.6139, 0.331], ["Ti", 0.9077, 0.2072, 0.4966], ["O", 0.2677, 0.8476, 0.337], ["O", 0.2127, 0.5655, 0.6543], ["O", 0.0803, 0.6802, 0.0514], ["O", 0.7483, 0.7165, 0.1596], ["Hf", 0.1982, 0.2319, 0.3881], ["O", 0.7867, 0.7459, 0.6588], ["O", 0.2354, 0.4573, 0.0985], ["O", 0.7587, 0.113, 0.4846], ["O", 0.0409, 0.1146, 0.8585], ["Ti", 0.5914, 0.4747, 0.281], ["O", 0.572, 0.5462, 0.1156], ["O", 0.3583, 0.2479, 0.2866], ["O", 0.7491, 0.7952, 0.4328], ["Hf", 0.7038, 0.1337, 0.3005], ["O", 0.0633, 0.1408, 0.4873], ["O", 0.4998, 0.9031, 0.5153], ["Hf", 0.3213, 0.4926, 0.5187], ["O", 0.0015, 0.5287, 0.2476], ["O", 0.4044, 0.4516, 0.6853], ["Ti", 0.153, 0.7363, 0.7047], ["O", 0.4064, 0.5183, 0.9103], ["O", 0.4074, 0.0332, 0.1787], ["O", 0.5447, 0.0914, 0.389], ["O", 0.9074, 0.3725, 0.4443], ["O", 0.6878, 0.1698, 0.1187], ["O", 0.7077, 0.0013, 0.7141], ["Hf", 0.6211, 0.2632, 0.9657], ["O", 0.5035, 0.7972, 0.2864], ["O", 0.563, 0.6367, 0.635], ["O", 0.6663, 0.5834, 0.3713], ["O", 0.3065, 0.684, 0.127], ["O", 0.3189, 0.7845, 0.6921], ["Ti", 0.4974, 0.9725, 0.8699], ["Ti", 0.2626, 0.4926, 0.804], ["Ti", 0.0381, 0.9639, 0.9448], ["Ti", 0.3574, 0.6879, 0.3114], ["O", 0.482, 0.1254, 0.9654], ["O", 0.9718, 0.9046, 0.3805], ["Hf", 0.5819, 0.4988, 0.7788], ["Ti", 0.0128, 0.6072, 0.9045], ["O", 0.7089, 0.9593, 0.2238], ["Hf", 0.4062, 0.2488, 0.7018], ["O", 0.2932, 0.0609, 0.4478], ["Hf", 0.7305, 0.6056, 0.5484], ["O", 0.4891, 0.4328, 0.4414], ["O", 0.3859, 0.6646, 0.4771], ["Hf", 0.4147, 0.9613, 0.3438], ["O", 0.9807, 0.2698, 0.0569], ["O", 0.6386, 0.9136, 0.9563], ["Ti", 0.4098, 0.493, 0.079], ["O", 0.209, 0.6451, 0.8673], ["O", 0.1092, 0.8135, 0.5585], ["O", 0.0748, 0.3008, 0.2613], ["O", 0.2268, 0.19, 0.0463], ["O", 0.4564, 0.0701, 0.7228], ["O", 0.8698, 0.9302, 0.892], ["Ti", 0.0167, 0.1515, 0.1947], ["O", 0.766, 0.4359, 0.182], ["O", 0.9205, 0.4979, 0.0209], ["O", 0.1571, 0.4165, 0.4586], ["Ti", 0.9237, 0.4033, 0.1574], ["Ti", 0.0103, 0.4954, 0.4165], ["Hf", 0.1384, 0.9512, 0.4227], ["O", 0.8839, 0.1722, 0.2951], ["O", 0.38, 0.8905, 0.9349], ["O", 0.6173, 0.3026, 0.3156], ["O", 0.0957, 0.4473, 0.8681], ["O", 0.0097, 0.6568, 0.7449], ["Ti", 0.6799, 0.7956, 0.2813]]}, "structure_after_r2scan": {"lattice_angstrom": [[11.044, 0.234, 0.06], [0.234, 10.991, 0.104], [0.06, 0.104, 10.899]], "sites_fractional": [["O", 0.5469, 0.845, 0.7521], ["Hf", 0.7633, 0.0111, 0.0394], ["Hf", 0.1153, 0.2678, 0.9167], ["Hf", 0.7464, 0.5707, 0.0265], ["O", 0.544, 0.3102, 0.8014], ["O", 0.8846, 0.2252, 0.6549], ["O", 0.1486, 0.9328, 0.0563], ["Hf", 0.241, 0.7939, 0.9858], ["Hf", 0.5928, 0.0469, 0.5828], ["Ti", 0.4618, 0.7739, 0.6228], ["O", 0.9246, 0.6138, 0.4993], ["O", 0.262, 0.3056, 0.8013], ["Hf", 0.8642, 0.0736, 0.7513], ["Ti", 0.1653, 0.5952, 0.1843], ["O", 0.694, 0.4208, 0.9263], ["O", 0.6397, 0.6452, 0.8791], ["O", 0.3242, 0.2939, 0.5234], ["O", 0.8543, 0.6884, 0.9217], ["Ti", 0.4719, 0.2704, 0.4113], ["O", 0.9377, 0.0348, 0.086], ["Ti", 0.3793, 0.1737, 0.1008], ["Hf", 0.7289, 0.798, 0.8215], ["O", 0.1208, 0.8594, 0.8397], ["O", 0.7544, 0.1433, 0.8994], ["O", 0.4327, 0.551, 0.2516], ["O", 0.93, 0.9595, 0.6291], ["O", 0.4704, 0.3236, 0.0793], ["O", 0.5442, 0.2269, 0.5657], ["O", 0.1378, 0.0778, 0.2727], ["Hf", 0.9165, 0.8137, 0.526], ["O", 0.7232, 0.4682, 0.6636], ["O", 0.2203, 0.6008, 0.3484], ["Ti", 0.8979, 0.2034, 0.4944], ["O", 0.2698, 0.8512, 0.3487], ["O", 0.2101, 0.5678, 0.654], ["O", 0.0817, 0.6837, 0.0531], ["O", 0.7394, 0.7081, 0.1557], ["Hf", 0.1933, 0.2327, 0.3898], ["O", 0.7858, 0.7458, 0.6561], ["O", 0.2472, 0.4726, 0.115], ["O", 0.7531, 0.1099, 0.4842], ["O", 0.0368, 0.1152, 0.8532], ["Ti", 0.595, 0.475, 0.2846], ["O", 0.5815, 0.5273, 0.1114], ["O", 0.3508, 0.2471, 0.2851], ["O", 0.754, 0.7905, 0.4271], ["Hf", 0.7022, 0.1295, 0.2991], ["O", 0.0573, 0.1405, 0.4869], ["O", 0.4979, 0.906, 0.5168], ["Hf", 0.3089, 0.4999, 0.5089], ["O", 0.0102, 0.5329, 0.2533], ["O", 0.4055, 0.4557, 0.6805], ["Ti", 0.1543, 0.7386, 0.7073], ["O", 0.4096, 0.5127, 0.9114], ["O", 0.4034, 0.0318, 0.1778], ["O", 0.541, 0.0917, 0.3848], ["O", 0.8903, 0.3696, 0.4438], ["O", 0.6856, 0.1646, 0.1169], ["O", 0.7061, 0.9977, 0.7146], ["Hf", 0.6234, 0.2605, 0.9618], ["O", 0.5052, 0.8031, 0.2907], ["O", 0.567, 0.6376, 0.6372], ["O", 0.6674, 0.58, 0.3762], ["O", 0.2936, 0.7079, 0.1436], ["O", 0.3194, 0.7848, 0.6942], ["Ti", 0.4966, 0.9715, 0.8683], ["Ti", 0.2664, 0.4943, 0.8038], ["Ti", 0.036, 0.9671, 0.9441], ["Ti", 0.3665, 0.6985, 0.3158], ["O", 0.4834, 0.1245, 0.9635], ["O", 0.9751, 0.9014, 0.3779], ["Hf", 0.5845, 0.4977, 0.7766], ["Ti", 0.0162, 0.6115, 0.914], ["O", 0.7121, 0.955, 0.2227], ["Hf", 0.4101, 0.2575, 0.6971], ["O", 0.2858, 0.0643, 0.4513], ["Hf", 0.7332, 0.6044, 0.5496], ["O", 0.478, 0.4344, 0.43], ["O", 0.3918, 0.6661, 0.4817], ["Hf", 0.4101, 0.9677, 0.3481], ["O", 0.988, 0.2711, 0.0558], ["O", 0.6391, 0.9123, 0.9542], ["Ti", 0.4192, 0.4858, 0.0797], ["O", 0.2161, 0.6469, 0.8692], ["O", 0.1083, 0.8107, 0.5584], ["O", 0.0634, 0.3012, 0.2649], ["O", 0.2299, 0.1962, 0.036], ["O", 0.4573, 0.0754, 0.7223], ["O", 0.8724, 0.9269, 0.8922], ["Ti", 0.0114, 0.1484, 0.1935], ["O", 0.7802, 0.4345, 0.1882], ["O", 0.9274, 0.5009, 0.0219], ["O", 0.1438, 0.4113, 0.4656], ["Ti", 0.937, 0.4059, 0.1614], ["Ti", 0.9985, 0.4842, 0.4201], ["Hf", 0.1324, 0.955, 0.4288], ["O", 0.8804, 0.166, 0.2968], ["O", 0.3791, 0.8924, 0.935], ["O", 0.6156, 0.3012, 0.3124], ["O", 0.1049, 0.4523, 0.8761], ["O", 0.0134, 0.6672, 0.7526], ["Ti", 0.6801, 0.7936, 0.2786]]}, "run_times": ["r²SCAN and HSE06 on the channel's crystal in our DFT code (8 atoms): 26 s on 16 vCPUs (Intel Xeon).", "melt, quench and vibrations of the glass with PET-MAD, 6 runs (102 atoms): 2,140 to 2,190 s each on 4 vCPUs (AMD EPYC).", "r²SCAN relaxation of the glass in our DFT code, 6 runs (102 atoms): 198 to 529 s each on 16 vCPUs (AMD EPYC, Intel Xeon).", "levels of the glass in our DFT code, once with HSE06 and twice with dielectric-dependent PBE0, 6 runs (102 atoms): 435 to 1,007 s each on 16 vCPUs (AMD EPYC, Intel Xeon).", "melt and quench of the insulator on the channel with PET-MAD, 10 runs (218 atoms): 1,124 to 1,608 s each on 16 vCPUs (AMD EPYC).", "r²SCAN relaxation of the stack in our DFT code, 10 runs (218 atoms): 143 to 452 s each on 16 vCPUs (AMD EPYC)."]}